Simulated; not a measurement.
{"series": "H that takes the H off one passivated site (at H133, a dangling bond on Si, backed by two Si and one O) in a stack of SiO₂ on Si(001), by that H", "what_changes": "that H", "about": "These values are gathered from the members' own records, and the series may have further members that aren't given here. A pair of members is compared in the methods that have both. The methods disagree on it if two put it in opposite orders, each by more than any stated margin, and it's otherwise too close to tell if one is within that margin. Signs are counted likewise. A percentage is null where the mean size is within the margin. Agreement between methods doesn't show that they're right.", "quantities": [{"quantity": "the barrier from the start, in eV", "methods_and_checks": ["Plane-wave PAW DFT, with waves that fade out about a cutoff of 510 eV and end at 561, the one k-point (¼, ¼, ¼) and 0.01 eV of Gaussian smearing. A learned potential proposed each route, and r²SCAN and HSE06 each relaxed its ends and its elastic band, unless a member's note says otherwise. The other hybrids are single points on HSE06's path, and the other functionals on r²SCAN's. Each member has its own lowest route, so the partner atoms can differ, as well as what the series changes. A route has a start and an end. Each is this route's own local minimum, with the reactants or the products side by side, and their lowest form can lie well under it. A site alone was relaxed once from the clean stack's structure, with no search for lower forms. Against 10 measured activation energies of H₂'s reaction with dangling bonds and of the H's loss, with zero-point terms, HSE06 was 0.35 eV off on average (16% of their size). That missed our marks, but beat predicting no change between like cases. The others' mean misses were: HISS 0.36 eV (17%), r²SCAN 0.39 eV (18%). At the Si and Ge of a channel, its barriers counted from H₂ in the gas were on average 0.33 eV too low (21%), and its energies to free an H atom 0.48 eV too high (18%). Some of the measured barriers count from H₂ dissolved in the oxide, which could move that first error by 0.1 eV (6%) either way. Those are all in Si, SiGe, SiC or SiO₂, and no other material's, passivant's or step's energy was checked. For SiO₂ on Si(001), the HSE06 barrier for holes from Si into amorphous SiO₂, as a mean over its interfaces, is 0.74 eV (17%) under the median of 4 laboratories' measurements. For SiO₂ on Si(001), the HSE06 barrier for electrons from the valence edge of Si into amorphous SiO₂, as a mean over its interfaces, is 0.49 eV (12%) under the median of 2 laboratories' measurements."], "members": [{"member": "H in a bond of the channel, with the charge +1", "note": "The step is Si–H + H in a bond of the channel → bare Si + H₂, in a cell of charge +1. In r²SCAN another route's start, with the reactants placed otherwise, lies 0.17 eV under this one's, so the barrier from there is that much higher.", "HSE06": 1.14, "HISS": 1.31, "r²SCAN": 1.11}, {"member": "a proton on an anion", "note": "The step is Si–H + H on an anion → bare Si + H₂, in a cell of charge +1. In r²SCAN another route's start, with the reactants placed otherwise, lies 0.16 eV under this one's, so the barrier from there is that much higher.", "HSE06": 0.9, "HISS": 1.06, "r²SCAN": 0.76}], "agreement": {"margin": 0.05, "all methods": {"on_each_member's_sign": {"agree": 2, "disagree": 0}, "on_each_pair's_order": {"agree": 1, "disagree": 0}}, "HISS against HSE06": {"on_each_member's_sign": {"agree": 2, "disagree": 0}, "on_each_pair's_order": {"agree": 1, "disagree": 0}, "mean_difference": 0.165, "mean_absolute_difference_as_percent_of_the_mean_size": 16.2, "mean_absolute_difference_in_changes_between_members_as_percent_of_their_mean_size": 4.2}, "r²SCAN against HSE06": {"on_each_member's_sign": {"agree": 2, "disagree": 0}, "on_each_pair's_order": {"agree": 1, "disagree": 0}, "mean_difference": -0.085, "mean_absolute_difference_as_percent_of_the_mean_size": 8.3, "mean_absolute_difference_in_changes_between_members_as_percent_of_their_mean_size": 45.8}}}, {"quantity": "the reverse barrier, in eV", "methods_and_checks": ["Plane-wave PAW DFT, with waves that fade out about a cutoff of 510 eV and end at 561, the one k-point (¼, ¼, ¼) and 0.01 eV of Gaussian smearing. A learned potential proposed each route, and r²SCAN and HSE06 each relaxed its ends and its elastic band, unless a member's note says otherwise. The other hybrids are single points on HSE06's path, and the other functionals on r²SCAN's. Each member has its own lowest route, so the partner atoms can differ, as well as what the series changes. A route has a start and an end. Each is this route's own local minimum, with the reactants or the products side by side, and their lowest form can lie well under it. A site alone was relaxed once from the clean stack's structure, with no search for lower forms. Against 10 measured activation energies of H₂'s reaction with dangling bonds and of the H's loss, with zero-point terms, HSE06 was 0.35 eV off on average (16% of their size). That missed our marks, but beat predicting no change between like cases. The others' mean misses were: HISS 0.36 eV (17%), r²SCAN 0.39 eV (18%). At the Si and Ge of a channel, its barriers counted from H₂ in the gas were on average 0.33 eV too low (21%), and its energies to free an H atom 0.48 eV too high (18%). Some of the measured barriers count from H₂ dissolved in the oxide, which could move that first error by 0.1 eV (6%) either way. Those are all in Si, SiGe, SiC or SiO₂, and no other material's, passivant's or step's energy was checked. For SiO₂ on Si(001), the HSE06 barrier for holes from Si into amorphous SiO₂, as a mean over its interfaces, is 0.74 eV (17%) under the median of 4 laboratories' measurements. For SiO₂ on Si(001), the HSE06 barrier for electrons from the valence edge of Si into amorphous SiO₂, as a mean over its interfaces, is 0.49 eV (12%) under the median of 2 laboratories' measurements."], "members": [{"member": "H in a bond of the channel, with the charge +1", "note": "The step is Si–H + H in a bond of the channel → bare Si + H₂, in a cell of charge +1. In r²SCAN another route's start, with the reactants placed otherwise, lies 0.17 eV under this one's, so the barrier from there is that much higher.", "HSE06": 0.76, "HISS": 0.83, "r²SCAN": 0.71}, {"member": "a proton on an anion", "note": "The step is Si–H + H on an anion → bare Si + H₂, in a cell of charge +1. In r²SCAN another route's start, with the reactants placed otherwise, lies 0.16 eV under this one's, so the barrier from there is that much higher.", "HSE06": 0.57, "HISS": 0.64, "r²SCAN": 0.56}], "agreement": {"margin": 0.05, "all methods": {"on_each_member's_sign": {"agree": 2, "disagree": 0}, "on_each_pair's_order": {"agree": 1, "disagree": 0}}, "HISS against HSE06": {"on_each_member's_sign": {"agree": 2, "disagree": 0}, "on_each_pair's_order": {"agree": 1, "disagree": 0}, "mean_difference": 0.07, "mean_absolute_difference_as_percent_of_the_mean_size": 10.5, "mean_absolute_difference_in_changes_between_members_as_percent_of_their_mean_size": 0.0}, "r²SCAN against HSE06": {"on_each_member's_sign": {"agree": 2, "disagree": 0}, "on_each_pair's_order": {"agree": 1, "disagree": 0}, "mean_difference": -0.03, "mean_absolute_difference_as_percent_of_the_mean_size": 4.5, "mean_absolute_difference_in_changes_between_members_as_percent_of_their_mean_size": 21.1}}}, {"quantity": "the reaction energy, in eV", "methods_and_checks": ["Plane-wave PAW DFT, with waves that fade out about a cutoff of 510 eV and end at 561, the one k-point (¼, ¼, ¼) and 0.01 eV of Gaussian smearing. A learned potential proposed each route, and r²SCAN and HSE06 each relaxed its ends and its elastic band, unless a member's note says otherwise. The other hybrids are single points on HSE06's path, and the other functionals on r²SCAN's. Each member has its own lowest route, so the partner atoms can differ, as well as what the series changes. A route has a start and an end. Each is this route's own local minimum, with the reactants or the products side by side, and their lowest form can lie well under it. A site alone was relaxed once from the clean stack's structure, with no search for lower forms. Against 10 measured activation energies of H₂'s reaction with dangling bonds and of the H's loss, with zero-point terms, HSE06 was 0.35 eV off on average (16% of their size). That missed our marks, but beat predicting no change between like cases. The others' mean misses were: HISS 0.36 eV (17%), r²SCAN 0.39 eV (18%). At the Si and Ge of a channel, its barriers counted from H₂ in the gas were on average 0.33 eV too low (21%), and its energies to free an H atom 0.48 eV too high (18%). Some of the measured barriers count from H₂ dissolved in the oxide, which could move that first error by 0.1 eV (6%) either way. Those are all in Si, SiGe, SiC or SiO₂, and no other material's, passivant's or step's energy was checked. For SiO₂ on Si(001), the HSE06 barrier for holes from Si into amorphous SiO₂, as a mean over its interfaces, is 0.74 eV (17%) under the median of 4 laboratories' measurements. For SiO₂ on Si(001), the HSE06 barrier for electrons from the valence edge of Si into amorphous SiO₂, as a mean over its interfaces, is 0.49 eV (12%) under the median of 2 laboratories' measurements."], "members": [{"member": "H in a bond of the channel, with the charge +1", "note": "The step is Si–H + H in a bond of the channel → bare Si + H₂, in a cell of charge +1. In r²SCAN another route's start, with the reactants placed otherwise, lies 0.17 eV under this one's, so the barrier from there is that much higher.", "HSE06": 0.38, "HISS": 0.48, "r²SCAN": 0.39}, {"member": "a proton on an anion", "note": "The step is Si–H + H on an anion → bare Si + H₂, in a cell of charge +1. In r²SCAN another route's start, with the reactants placed otherwise, lies 0.16 eV under this one's, so the barrier from there is that much higher.", "HSE06": 0.33, "HISS": 0.42, "r²SCAN": 0.2}], "agreement": {"margin": 0.05, "all methods": {"on_each_member's_sign": {"agree": 2, "disagree": 0}, "on_each_pair's_order": {"agree": 0, "disagree": 0, "too_close_to_tell": 1}}, "HISS against HSE06": {"on_each_member's_sign": {"agree": 2, "disagree": 0}, "on_each_pair's_order": {"agree": 0, "disagree": 0, "too_close_to_tell": 1}, "mean_difference": 0.095, "mean_absolute_difference_as_percent_of_the_mean_size": 26.8, "mean_absolute_difference_in_changes_between_members_as_percent_of_their_mean_size": null}, "r²SCAN against HSE06": {"on_each_member's_sign": {"agree": 2, "disagree": 0}, "on_each_pair's_order": {"agree": 0, "disagree": 0, "too_close_to_tell": 1}, "mean_difference": -0.06, "mean_absolute_difference_as_percent_of_the_mean_size": 19.7, "mean_absolute_difference_in_changes_between_members_as_percent_of_their_mean_size": null}}}]}